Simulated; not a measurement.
{"formula": "CaS2O3·6H2O", "space_group": "P-1", "property": "spin–orbit splittings at the band edges", "method": {"name": "r²SCAN with spin–orbit coupling", "program": "dft", "known_error": "In our tests on 11 semiconductors with no atom heavier than tellurium, r²SCAN's split-off energies were typically 5% under the measured ones (in Carrier and Wei, arXiv:cond-mat/0403409), while its gaps are usually too narrow, and its spin splittings have had only one test against measurement (Sakano et al., arXiv:1205.3005)."}, "notes": ["The bands, and so the gap, were made self-consistent with spin–orbit coupling, with no atom moved.", "The crystal has an inversion, which with time reversal keeps every level twofold, so no band's spins are split.", "Coordinates of k are in the reciprocal axes of the conventional cell.", "The remaining notes are on the crystal's structure and ground state.", "The gap in r²SCAN+rVV10 is typically 20 to 30% too narrow, by our tests."], "structure": {"cell": {"a": 5.708, "b": 7.355, "c": 11.074, "alpha": 72.07, "beta": 80.68, "gamma": 87.53}, "sites": [["Ca", "2i", 0.0895, 0.3903, 0.2635], ["H", "2i", -0.0102, 0.7783, 0.0988], ["H", "2i", 0.0329, 0.0395, 0.6163], ["H", "2i", 0.0722, 0.3355, 0.5464], ["H", "2i", 0.1317, 0.9689, 0.7459], ["H", "2i", 0.1707, 0.7297, 0.4744], ["H", "2i", 0.1922, 0.6594, 0.931], ["H", "2i", 0.2623, 0.7804, 0.1029], ["H", "2i", 0.3035, 0.3869, -0.0071], ["H", "2i", 0.3587, 0.6645, 0.8034], ["H", "2i", 0.3576, 0.189, 0.0893], ["H", "2i", 0.4462, 0.0633, 0.3535], ["H", "2i", 0.4619, 0.2226, 0.416], ["S", "2i", 0.3789, 0.1004, 0.8537], ["S", "2i", 0.4454, 0.3014, 0.6803], ["O", "2i", -0.0007, 0.7335, 0.5014], ["O", "2i", 0.0336, 0.9304, 0.6938], ["O", "2i", 0.137, 0.7068, 0.0886], ["O", "2i", 0.222, 0.5968, 0.8637], ["O", "2i", 0.2269, 0.4128, 0.6554], ["O", "2i", 0.3061, 0.3181, 0.0835], ["O", "2i", 0.3579, 0.576, 0.321], ["O", "2i", 0.4352, 0.2013, 0.3367], ["O", "2i", 0.4859, 0.7981, 0.4182]], "relaxed_in": "r²SCAN+rVV10", "starting_structure": "a measured one from the Crystallography Open Database"}, "values": {"r²SCAN_gap_without_the_coupling_eV": 4.85, "r²SCAN_gap_with_the_coupling_eV": 4.85, "valence_top_at": "near k = (−0.33, 0.12, 0.25)", "conduction_bottom_at": "Γ", "valence_spin_splitting_meV": 0, "valence_spin_splitting_coefficient_α_eV_Å": 0, "conduction_spin_splitting_meV": 0, "conduction_spin_splitting_coefficient_α_eV_Å": 0}, "ground_state": {"method": "r²SCAN+rVV10", "program": "dft", "energy_above_hull_meV_per_atom": 12, "magnetic_order": "none"}, "notes_on_the_results": {"notes": ["Without the coupling, neither edge is a threefold level that lies clear of the other bands, so no split-off energy is given.", "The remaining notes are on the crystal's structure and ground state.", "Its volume ends 5% smaller than in the measured structure from which it began. The calculation leaves out thermal and zero-point expansion."]}, "run_times": {"this_property": ["r²SCAN single point, 2 runs (48 atoms): 9 s (24 k-points) and 19 s (96 k-points) on 16 vCPUs (AMD EPYC).", "r²SCAN single point with band energies, 2 runs (48 atoms, 24 k-points): 11 s (bands at 22 k-points) and 30 s (bands at 103 k-points) on 16 vCPUs (AMD EPYC).", "r²SCAN+SOC single point with band energies (48 atoms, 24 k-points, with a search for the band edges over many further k-points): 28 s on 16 vCPUs (AMD EPYC).", "Together these used 26 vCPU-minutes."]}}